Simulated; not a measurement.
{"formula": "Hf5Fe6Al", "space_group": "Immm", "property": "plasma frequency and Fermi velocity", "method": {"name": "r²SCAN", "program": "The DFT code and BoltzTraP2 26.3.1", "known_error": "In our tests on 28 metals, its plasma frequencies missed the measured ones by 13% in the median and were mostly too high, most of all in the magnets Fe and FeSn, at 1.7 and 2.6 times the measured."}, "notes": ["BoltzTraP2 interpolated the bands from 192 irreducible k-points. The sums over the Fermi surface are at 300 K, without spin–orbit coupling. The plasma frequency is Drude's, unscreened. All electrons are taken to have one mean free path λ, which isn't calculated. Correlations that make electrons heavier are left out.", "The remaining notes are on the crystal's structure and ground state.", "r²SCAN puts the magnetic metals Cr, Fe and Co too low in energy beside many of their compounds, so one that has been made can seem unstable, most of all where that element is among its competing phases."], "values": {"plasma_frequency_eV": 3.34, "rms_fermi_velocity_1e5_m_per_s": 5.24, "resistivity_times_mean_free_path_1e-16_ohm_m2": 23.5, "lowest_plasma_frequency_eV": 3.05, "highest_plasma_frequency_eV": 3.64, "resistivity_times_mean_free_path_along_best_axis_1e-16_ohm_m2": 20.0, "resistivity_times_mean_free_path_along_worst_axis_1e-16_ohm_m2": 28.5}, "structure": {"cell": {"a": 4.341, "b": 6.168, "c": 13.073}, "sites": [["Hf", "2a", 0, 0, 0], ["Hf", "4i", 0, 0, 0.3417], ["Hf", "4j", 0.5, 0, 0.169], ["Fe", "4h", 0, 0.2523, 0.5], ["Fe", "8l", 0, 0.2499, 0.1663], ["Al", "2d", 0.5, 0, 0.5]], "relaxed_in": "r²SCAN", "starting_structure": "a guess, made by putting other elements into a known structure and scaling its cell"}, "ground_state": {"method": "r²SCAN", "program": "dft", "energy_above_hull_meV_per_atom": 143, "magnetic_order": "none"}, "notes_on_the_results": {"notes": ["The plasma frequency is 3.64 eV along b, 3.30 along a and 3.05 along c, with a root mean square of 3.34. On their own k-mesh, these sums have 0.23 states per eV and atom at the Fermi level.", "The resistivity times λ is 20.0 × 10⁻¹⁶ Ω m² along b, 23.4 along a and 28.5 along c, with a harmonic mean of 23.5."]}, "run_times": {"this_property": ["r²SCAN single point with band energies, 3 runs (12 atoms, 243 k-points): from 13 s (bands at 77 k-points) to 45 s (bands at 320 k-points) on 16 vCPUs, summing to 82 s.", "BoltzTraP2, band interpolation and Boltzmann transport, 2 runs (12 atoms, 6 bands): 4 s (77 irreducible k-points) and 4 s (192 irreducible k-points) on 4 vCPUs (Intel Xeon).", "Together these used 22 vCPU-minutes."]}}